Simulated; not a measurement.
{"formula": "VS4", "space_group": "C2/c", "property": "core-level shift in X-ray photoemission", "of": {"line": "V 2p", "reference": "vanadium, in space group 229"}, "method": {"name": "r²SCAN without spin–orbit coupling, with a core electron taken out of one atom in a supercell of 80 atoms, and the valence electrons relaxed (ΔSCF). Our own script subtracts the reference crystal's result", "program": "VASP 6.6.1, with our DFT code and pydefect 0.10.1 for a charged supercell's images", "known_error": "Our only tests on magnets were ten lines of Fe, Co, Ni, NiO, Co₃Sn₂S₂, CuBi₂O₄ and VN (to which r²SCAN gives moments), of which divalent Cu's lay 1.5 eV below the measured one, and the others from 0.7 below to 0.4 above, while in ionic oxides without moments most lines were about 1 eV too high."}, "notes": ["The hole leaves the supercell charged. The screening part includes a correction of +0.26 eV for its periodic images, with the electrons' permittivity of 5.5 to 9.6 that our DFT code gives in PBEsol+U.", "Counted from the valence band's top, as the known error's measurements of such crystals are too, a shift tells as much of that top as of the atom's charge. Counted from the Fermi level, as most spectra are, the line would lie higher by up to that top's real distance from the conduction band. The top is r²SCAN's, whose error differs between kinds of state, so a small shift between two crystals with unlike tops may be the functional's.", "A positive shift is a higher binding energy than the reference's. The initial-state part is from the level's depth in the ground state, and the screening part is positive where the hole is screened less well than in the reference. Satellites, vibrations and surfaces are left out.", "The level's depth is from the crystal's own cell, and the screening part from two runs of the supercell with the same settings, with the hole and without. There the hole's atom is a species of its own, and the others may have softer PAW files.", "The reference was calculated at its measured structure.", "The remaining notes are on the crystal's structure and ground state.", "Without a U, the gap in r²SCAN+rVV10 of a compound with moments on an open d shell can be several times too narrow.", "r²SCAN+rVV10 can choose the wrong magnetic order, or give one to a crystal that really has none."], "structure": {"cell": {"a": 12.807, "b": 10.345, "c": 6.792, "beta": 110.87}, "sites": [["V", "8f", 0.1259, 0.2486, 0.3759], ["S", "8f", 0.0168, 0.3464, 0.0278], ["S", "8f", 0.0318, 0.1509, 0.0422], ["S", "8f", 0.2225, 0.2021, 0.7443], ["S", "8f", 0.247, 0.0687, 0.5467]], "relaxed_in": "r²SCAN+rVV10", "starting_structure": "a measured one from the Crystallography Open Database"}, "values": {"binding_energy_from_the_valence_band_top_eV": 513.23, "binding_energy_shift_eV": 1.13, "initial_state_part_eV": 0.43, "screening_part_eV": 0.7, "counted_from": "the valence band's top", "reference_counted_from": "the Fermi level"}, "ground_state": {"method": "r²SCAN+rVV10", "program": "our DFT code", "energy_above_hull_meV_per_atom": 0, "magnetic_order": "antiferromagnetic"}, "notes_on_the_results": {"notes": ["The spins were started in the crystal's antiferromagnetic order. The reference, vanadium, is calculated with no moments allowed, so any shift includes what the moments themselves do. The calculated moment on V, if it is real, would split the line into a multiplet. That is left out, since the level is averaged over both spins, so a spectrum's tallest peak may lie elsewhere. The hole changes its atom's valence moment from 1.0 to 1.8 μB. A real line then has satellites, and this is the energy of its best screened part."]}, "run_times": {"this_property": ["Our DFT code, PBEsol+U DFPT permittivity and Born charges with their ground state (40 atoms, 24 k-points, 96-point k-mesh for the field's response in a reduced basis, spin-polarised): 10 min on 32 vCPUs (AMD EPYC).", "pydefect, image-charge correction: 2 s on 4 vCPUs (Intel Xeon).", "Its runs, timed or not, include those on its reference."]}}